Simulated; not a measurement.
{"material": "amorphous As₃₁Ge₃₀Se₃₉", "family": "infrared chalcogenide glasses", "design": {"base": "Ge", "second": "As", "second_percent": 31, "third": "Se", "third_percent": 39, "fourth": null, "fourth_percent": 0}, "nominal_atomic_percent": {"As": 31.0, "Ge": 30.0, "Se": 39.0}, "method": "One cell of this glass, which learned potentials quenched from the melt and DFT then relaxed. One cell's values scatter about the glass's. The melts were cooled under a load, which was chosen to bring six trial glasses near their measured densities. So fast a quench leaves more disorder than a real glass has, and the composition may really crystallise or unmix. VASP then calculated the cells in r²SCAN+rVV10 at one k-point, without spin. A cell counts as relaxed if no force is over 0.15 eV/Å. A learned potential proposes how the ions follow a strain or a field, and directions in which it slides are pinned. That can leave one cell's modulus a fifth too high. The moduli are Voigt's averages, an upper bound. Neighbours are counted within 0.4 Å of the sum of their covalent radii but not across four-membered rings, and their means are over the atoms. The mean bond length averages each kind of bond's median. The formation energy is from the elements' crystals and molecules, whose runs had their own cutoff and k-meshes, with no correction. The electrons' responses are plain r²SCAN's. The spectrum is of independent electrons on a finer mesh, with the empty bands raised by HSE06's shift. Tauc's line is fitted where α is 100,000 to 400,000 per cm. The index is at 1550 nm, from that spectrum alone. The index leaves out the defects' absorption, below the Tauc gap or under 0.25 eV in r²SCAN. A nearly gapless cell's index can be a fifth from the others'.", "check_against_measurements": {"summary": "Against measurements on chalcogenide films and glasses, this method's mean error, and its root-mean-square error in a change, were: density 3% low and 4% (32 cases, and 1 with no value); Young's modulus 14% low and 20% (32 cases); index 7% high and 11% (18 cases); dielectric constant κ 4% high and 24% (8 cases, and 2 with no value); Tauc gap 22% low and 29% (27 cases). Over amorphous materials of all sorts, they were 1% high and 2% for 50 bond lengths, and 1% high and 13% for 53 coordination numbers. Between like materials the Tauc gap did no better than predicting no change. There were too few cases to judge dielectric constant κ. No formation energy or thermal conductivity was compared.", "properties": {"density": {"bar": "met", "least_change_taken_as_resolved": "10%"}, "Young's modulus": {"bar": "missed, with an error in a change of 20%, against a bar of 13% and 44% for predicting no change", "least_change_taken_as_resolved": "22%"}, "refractive index": {"bar": "missed, with an error in a change of 11%, against a bar of 3.5% and 22% for predicting no change", "least_change_taken_as_resolved": "13%"}, "mean bond length": {"bar": "missed, with an error in a change of 2.7% among films, against a bar of 2% and 22% for predicting no change", "least_change_taken_as_resolved": "4%"}, "mean coordination number": {"bar": "missed, with an error in a change of 13% (15% among films), against a bar of 10% and 69% for predicting no change", "least_change_taken_as_resolved": "17%"}}, "failed": {"Tauc gap, between like materials": "an error in a change of 29%, against a bar of 9% and 24% for predicting no change"}}, "atoms_in_the_cell": {"As": 30, "Ge": 29, "Se": 38}, "density_g_per_cm3": 4.413, "youngs_modulus_gpa": 23.108, "mean_coordination": 2.907, "mean_bond_length_angstrom": 2.432, "formation_energy_ev_per_atom": -0.053, "static_dielectric_constant": 11.037, "refractive_index": 3.09, "tauc_gap_ev": 1.206, "bulk_modulus_gpa": 16.388, "shear_modulus_gpa": 9.133, "electronic_dielectric_constant": 8.53, "hse06_gap_between_levels_at_gamma_ev": 1.205, "failures": [], "structure_from_the_learned_potential": {"cubic_cell_side_angstrom": 13.977, "positions_angstrom": {"As": [[6.59, 10.365, 6.029], [1.09, 2.103, 0.667], [12.692, 2.913, 6.4], [11.506, 6.143, 0.308], [12.956, 1.601, 3.882], [6.207, 4.196, 12.849], [1.847, 7.934, 4.849], [5.749, 4.42, 1.319], [2.52, 12.669, 10.015], [6.932, 7.657, 11.762], [12.757, 4.358, 8.357], [13.84, 3.381, 2.302], [3.346, 6.867, 13.83], [1.45, 10.917, 8.6], [11.459, 2.353, 13.265], [9.447, 0.69, 4.718], [8.054, 5.843, 13.071], [11.594, 3.827, 1.302], [12.122, 5.653, 4.444], [9.36, 4.505, 11.519], [7.767, 11.672, 4.316], [13.382, 13.108, 4.202], [12.782, 3.472, 11.487], [13.381, 0.844, 13.3], [4.323, 11.253, 5.626], [2.662, 7.607, 7.109], [10.832, 1.354, 2.798], [9.977, 10.78, 5.18], [7.454, 7.247, 9.376], [9.323, 5.662, 9.372]], "Ge": [[11.686, 10.555, 8.095], [4.341, 2.876, 6.373], [0.924, 3.595, 12.708], [5.565, 5.866, 8.599], [13.704, 7.107, 0.13], [4.985, 6.166, 12.048], [10.0, 6.394, 5.358], [4.766, 11.637, 10.219], [2.829, 10.589, 13.36], [3.121, 12.816, 1.868], [8.272, 3.839, 8.166], [10.215, 11.374, 10.969], [3.406, 9.906, 7.472], [10.299, 10.827, 2.785], [4.83, 6.636, 6.359], [13.008, 6.496, 6.835], [13.147, 0.68, 7.479], [10.813, 13.103, 1.76], [13.467, 9.102, 11.157], [12.844, 7.824, 3.541], [4.971, 0.921, 3.2], [11.562, 5.521, 11.962], [1.644, 2.038, 9.452], [5.962, 13.469, 12.412], [3.427, 9.63, 3.991], [6.351, 8.139, 4.993], [8.354, 12.778, 12.902], [10.294, 2.336, 6.304], [11.083, 12.937, 5.308]], "Se": [[2.143, 10.679, 2.249], [9.411, 10.39, 9.006], [13.604, 9.394, 13.468], [1.364, 6.097, 12.531], [8.017, 10.418, 2.253], [5.58, 2.039, 1.187], [12.139, 7.298, 10.35], [5.145, 8.392, 2.93], [2.691, 2.559, 11.512], [12.613, 11.26, 10.51], [8.767, 4.227, 5.778], [11.247, 13.166, 7.707], [1.193, 4.042, 8.201], [10.734, 7.574, 7.215], [1.745, 9.271, 10.358], [13.885, 9.357, 5.066], [9.963, 13.675, 11.297], [8.367, 7.358, 3.924], [5.924, 3.462, 8.471], [5.997, 1.351, 5.249], [12.768, 12.79, 0.483], [5.046, 9.557, 9.142], [0.784, 7.09, 2.212], [3.711, 5.998, 10.043], [6.489, 13.148, 9.955], [2.409, 13.025, 13.609], [5.257, 10.978, 12.499], [2.599, 0.582, 3.407], [9.339, 1.773, 8.434], [4.619, 4.816, 4.889], [0.736, 13.422, 6.186], [3.397, 4.983, 1.297], [3.186, 0.478, 8.494], [11.351, 8.861, 1.995], [13.668, 0.713, 9.767], [8.802, 13.951, 0.924], [9.319, 10.524, 12.963], [5.473, 12.756, 2.211]]}}, "structure_relaxed_by_dft": {"cubic_cell_side_angstrom": 14.04, "positions_angstrom": {"As": [[6.552, 10.528, 6.001], [1.036, 2.096, 0.539], [12.683, 2.777, 6.399], [11.423, 5.89, 0.213], [13.202, 1.367, 3.985], [6.038, 4.14, 12.886], [1.817, 7.986, 4.894], [5.612, 4.334, 1.282], [2.807, 13.022, 10.022], [6.996, 7.604, 11.983], [12.719, 4.306, 8.344], [13.77, 3.256, 2.202], [3.192, 6.85, 13.953], [1.636, 11.207, 8.849], [11.506, 2.178, 13.185], [9.469, 0.556, 4.881], [8.003, 5.64, 13.166], [11.585, 3.638, 1.161], [11.942, 5.571, 4.325], [9.298, 4.323, 11.597], [7.771, 11.762, 4.247], [13.278, 12.869, 4.352], [12.675, 3.484, 11.465], [13.448, 0.696, 13.269], [4.264, 11.39, 5.612], [2.606, 7.796, 7.181], [10.93, 1.335, 3.082], [9.885, 10.734, 5.19], [7.487, 7.289, 9.591], [9.33, 5.666, 9.554]], "Ge": [[12.316, 10.242, 8.442], [4.279, 3.042, 6.437], [0.773, 3.599, 12.637], [5.538, 6.017, 8.724], [13.566, 6.954, 0.123], [4.928, 6.224, 12.199], [9.89, 6.367, 5.331], [5.062, 11.936, 10.105], [3.113, 10.725, 13.263], [3.025, 12.824, 1.878], [8.253, 3.935, 8.201], [10.523, 11.344, 11.109], [3.443, 10.088, 7.548], [10.336, 10.859, 2.788], [4.802, 6.809, 6.46], [12.93, 6.323, 6.686], [13.194, 0.563, 7.525], [10.898, 13.202, 1.874], [13.912, 9.36, 11.231], [12.772, 7.74, 3.494], [4.865, 0.91, 3.273], [11.484, 5.677, 11.756], [1.667, 2.185, 9.384], [6.211, 13.678, 12.366], [3.293, 9.77, 4.027], [6.269, 8.278, 5.03], [8.56, 12.882, 12.954], [10.279, 2.239, 6.428], [11.052, 12.85, 5.564]], "Se": [[1.916, 10.785, 2.365], [9.923, 10.042, 9.283], [13.289, 9.239, 13.488], [1.241, 6.129, 12.567], [8.042, 10.492, 2.195], [5.497, 1.944, 1.22], [13.389, 8.024, 9.432], [5.024, 8.504, 2.983], [2.654, 2.654, 11.485], [12.94, 11.516, 10.733], [8.75, 4.122, 5.785], [11.297, 13.207, 7.912], [1.129, 4.181, 8.182], [10.716, 7.476, 7.194], [2.232, 9.878, 10.888], [13.792, 9.236, 5.083], [10.171, 13.667, 11.308], [8.202, 7.328, 3.947], [5.872, 3.603, 8.564], [5.89, 1.428, 5.307], [12.89, 12.861, 0.637], [5.283, 9.822, 9.032], [0.647, 6.973, 2.214], [3.676, 6.207, 10.173], [6.766, 13.486, 9.88], [2.528, 13.112, 13.615], [5.499, 11.174, 12.367], [2.488, 0.59, 3.352], [9.331, 1.875, 8.596], [4.796, 4.959, 4.997], [0.663, 13.202, 6.258], [3.237, 4.844, 1.188], [3.264, 0.685, 8.349], [11.268, 8.801, 1.979], [13.842, 0.785, 9.788], [8.901, 0.022, 0.948], [9.51, 10.636, 13.124], [5.37, 12.775, 2.343]]}}, "run_times": ["melt and quench on a learned NEP in LAMMPS, and an anneal on PET-MAD-S 1.6, 6 runs (97 to 103 atoms): 737 to 1,331 s each on 4 vCPUs (AMD EPYC, Intel Xeon).", "r²SCAN+rVV10 relaxation in VASP, 6 runs (97 to 103 atoms): 491 to 1,533 s each on 16 vCPUs (AMD EPYC, Intel Xeon).", "r²SCAN response to a field in VASP, with no result: 5,835 s on 16 vCPUs (AMD EPYC).", "r²SCAN+rVV10 elastic constants in VASP, 6 runs (97 to 103 atoms): 662 to 1,570 s each on 16 vCPUs (AMD EPYC, Intel Xeon).", "HSE06 levels in VASP, 4 runs (97 to 103 atoms): 158 to 241 s each on 16 vCPUs (AMD EPYC, Intel Xeon).", "r²SCAN optical spectrum in VASP, 4 runs (97 to 103 atoms): 304 to 610 s each on 16 vCPUs (AMD EPYC, Intel Xeon).", "r²SCAN response to a field in VASP, 3 runs (97 to 103 atoms): 1,370 to 3,861 s each on 16 vCPUs (AMD EPYC, Intel Xeon).", "r²SCAN+rVV10 force constants in VASP, 3 runs (97 to 103 atoms): 456 to 850 s each on 16 vCPUs (AMD EPYC)."]}